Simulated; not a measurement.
{"formula": "Zn4Se3S", "space_group": "P-43m", "property": "barrier to an ion's migration", "of": {"ion": "Zn", "charge": 2, "mechanism": "vacancy", "path": "the easiest"}, "method": {"name": "HSE06 in a supercell, on paths from nudged elastic bands in the learned potential PET-MAD", "program": "The DFT code, with UPET 0.3.1 and ASE 3.30 for the paths", "known_error": "In our tests on 21 barriers of charged defects in insulators, nearly all of them vacancies, HSE06 missed the measured one by 0.16 eV on average and was too low in 17, where r²SCAN missed by 0.13 eV."}, "notes": ["The barrier is the least energy, above the lowest form of one isolated vacancy, at which the hops that were found join into an endless path. The energy to make the vacancy, its binding to other defects, and zero-point motion are left out.", "The supercell has 64 atoms and repeats every 11.2 Å, with the crystal's lattice held. The vacancy is made by removing Zn²⁺, against a uniform background charge, so no polaron goes with it. The lattice is r²SCAN's, and HSE06's own could give another barrier. The potential has no notion of charge, so its own energies may be those of another charge.", "The potential's own values, the neighbours at the saddle and the size corrections come from structures that the learned potential PET-MAD relaxed and DFT didn't. The potential was trained on r²SCAN, and has no notion of charge.", "Each energy has its own size correction, for the strain between the defect and its periodic copies, which the potential finds in a cell of 256 atoms. By a sum over point charges, the charge's interaction with its copies makes the barrier too high by about 0.5 eV divided by the static permittivity, which wasn't calculated.", "HSE06 samples the supercell's whole zone with one special k-point.", "Fixed settings of the search for hops, unless a run says otherwise: BFGS relaxes the defect's forms to 0.015 eV/Å or for 150 steps, whichever comes first. A band starts with 5 to 9 images between its ends, and has springs of 1 eV/Å² and the improved tangent. FIRE moves it to 0.3 eV/Å or for 25 steps, and then, with its top image climbing and looser limits for the others, to 0.04 eV/Å or for 80 steps. A band that passes a resting place is split there. A top image that hasn't settled is then moved on its own, by BFGS. A hop is given up if its ends relax to other places, if over 0.12 eV/Å is left on its top image, or if an atom jumps over 2.2 Å between images. In a larger cell BFGS relaxes each form and saddle to 0.01 eV/Å or for 110 steps, with a saddle kept from moving along its band. Any band still running 120 minutes into the search is stopped, and so is any relaxation at 180 minutes.", "Fixed settings of DFT's correction of a hop: it takes up to 10 quasi-Newton steps, which start from the potential's force constants and move no atom over 0.2 Å. They end once the next is predicted to change the energy by under 0.02 eV, or 0.06 after the last that is allowed, and that change is added. A saddle whose first forces reach 0.15 eV/Å (rms) is also tested by a step off it, if any step is left. HSE06 takes its own such steps after the semilocal functional's, from that one's geometry and force constants wherever it has settled the cell.", "The remaining notes are on the crystal's structure and ground state.", "The gap in r²SCAN is typically 20 to 30% too narrow, by our tests."], "caution": "Some of these results are doubtful; see the notes after them.", "values": {"barrier_eV": 1.15, "path_crosses_the_crystal": "in all three directions", "hops_calculated_in_DFT": [{"between": "two Zn sites", "length_Å": 4.06, "direction": "along ⟨110⟩", "saddle_above_the_lowest_form_eV": 1.1}, {"between": "two Zn sites", "length_Å": 3.86, "direction": "along ⟨110⟩", "saddle_above_the_lowest_form_eV": 1.15}], "neighbours_of_the_moving_ion": {"at_the_limiting_saddle": "1 S at 2.22 Å and 4 Se at 2.73 to 2.80 Å", "nearest_other_atom_there": "Zn at 3.11 Å", "nearest_S_there_had_they_not_moved": "1.94 Å", "nearest_S_when_it_is_on_its_lattice_site": "1 at 2.36 Å"}, "size_correction_in_the_barrier_eV": -0.05, "by_the_learned_potential_alone": {"barrier_eV": 1.2, "energies_along_the_limiting_hop_without_size_correction_eV": [0.0, 0.2, 0.61, 1.05, 1.25, 1.08, 0.65, 0.22, 0.01], "limiting_hop_bows_by_Å": 0.6}}, "structure": {"cell": {"a": 5.597}, "sites": [["Zn", "4e", 0.2436, 0.2436, 0.2436], ["Se", "3c", 0, 0.5, 0.5], ["S", "1a", 0, 0, 0]], "relaxed_in": "r²SCAN", "starting_structure": "an ordered model of a disordered alloy, made by putting other elements into a structure from the Materials Project or the Crystallography Open Database and relaxing it with the learned potential PET-OMat"}, "ground_state": {"method": "r²SCAN", "program": "dft", "energy_above_hull_meV_per_atom": 7, "magnetic_order": "none"}, "notes_on_the_results": {"notes": ["For the lowest vacancy, the limiting saddle and the other saddle, DFT's energy is that of a structure which the potential relaxed and DFT didn't, since DFT's forces on it were already small.", "For comparison, r²SCAN by the DFT code puts the limiting saddle 1.16 eV above the same form of the vacancy, with the same correction for the cell's size, where HSE06 has 1.15. The semilocal functional's forces were already small for the vacancy and the saddle, which it left as the potential had relaxed them.", "On the vacancy and the saddle as the potential had relaxed them, HSE06 found forces of 0.07 and 0.06 eV/Å (rms), so small that the gain from relaxing was only estimated.", "In the supercell the potential has 1.25 eV for the saddle that limits its own easiest path, and on the same structures, with no atom moved, a second potential, PET-OMat, has 1.11 eV.", "The search follows a limited number of forms and hops, and can miss a lower path. Of 4 candidate hops, 3 were followed to a saddle."]}, "run_times": {"this_property": ["HSE06 single point, 4 runs: from 9 s (8 atoms, 32 k-points) to 88 s (63 atoms, 1 k-point, charged cell) on 16 vCPUs (AMD EPYC), summing to 4.4 min.", "r²SCAN single point, 4 runs: from 4 s (8 atoms, 32 k-points) to 30 s (63 atoms, 1 k-point, charged cell) on 4 vCPUs (AMD EPYC), summing to 87 s.", "The learned potential PET-MAD, relaxations and nudged elastic bands for a vacancy's hops (63 atoms, at least 3 paths, minima and saddles relaxed again with 255 atoms): 95 s on 16 vCPUs (AMD EPYC).", "The learned potential PET-MAD, finite-difference Hessian to precondition DFT's steps, 3 runs (63 atoms): 41 to 46 s each on 4 vCPUs (AMD EPYC), summing to 2.2 min.", "Together these used 1.8 vCPU-hours."]}}